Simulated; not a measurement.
{"material": "amorphous Hf₀.₇Si₀.₃O₂ on monolayer MoTe₂", "family": "amorphous insulators on monolayer channels", "design": {"channel": "MoTe2", "host": "Hf", "guest": "Si", "share": 0.3, "nitrogen": 0}, "what": "one periodic stack of amorphous Hf₀.₇Si₀.₃O₂ and monolayer MoTe₂, with two interfaces", "formula": "Hf33Mo12H8O98Si14Te24", "method": "A stack is periodic, with one perfect trigonal prismatic sheet of 12 formula units between the two faces of a film of the insulator. The film was melted and quenched alone by the learned potential PET-MAD, with every mass set to 25 u, and four hydrogens on each face, which extra anions balance (two H₂O in an oxide). Restraints kept it within 21 Å, the anions apart, and each hydrogen on an anion near its face. That potential, with D3's dispersion, laid the sheet on the film and set the stack's height. Then r²SCAN+rVV10 relaxed its atoms for up to about eight steps at Γ, and r²SCAN at one other k-point lined up the sheet and the film's middle by the potentials at their atoms. The insulator's edges are medians over 6 cells of the glass alone, which PET-MAD quenched and r²SCAN relaxed. They are from PBE0 with 1/ε∞ of exact exchange, in one snapshot of PET-MAD's zero-point and 300 K vibrations. The sheet is cut from the 2H crystal, as r²SCAN+rVV10 relaxes that. Its edges are the free sheet's in HSE06, each moved as spin–orbit coupling moves r²SCAN's. The code is our DFT code, but for the crystal, the spin–orbit shifts and the glass's ε∞, which are VASP's.", "check_against_measurements": {"summary": "This method failed its check, against 20 barriers for holes by photoemission on MoS₂ and WS₂ of one or more layers. A change of insulator was 1.31 eV off (root mean square), where 0.5 was allowed and predicting no change gives 1.28. The values were 1.0 eV off, and the worst, one each of TiO₂ and ZnO, 2.5 eV. Three changes of channel on silica were 0.95 eV off, against 0.57. Six conduction edges by internal photoemission were from 0.4 eV too low to 1.4 eV too high. These figures are from before hydrogen was tethered to the anions in the melt. The channel's gap, which the barrier for electrons subtracts, is unchecked, as are the density, the permittivity and the bonds.", "properties": {}}, "caveats": ["The barriers rest on the dipoles of the film's faces, which the potential and the assumed amount of hydrogen set, and the standard errors leave that out. The potential feels no long-range field, and nothing keeps a film unpolarised. So a stack's barriers are for the film's middle, between faces whose own can differ by 2 eV. An insulator that is grown on a sheet may meet it quite differently, and its screening of the sheet's gap isn't included.", "A stack has a gap if r²SCAN gives it over 0.3 eV at its one k-point. The others are averaged in, and the mean is unsound if they are the majority.", "By our own rule, a cell is partly crystallised if its cations' strongest Bragg peak is over half a perfect crystal's. Glassy ones have 0.15 to 0.4 of it, and some lie between.", "The hybrid's gaps of these glasses can miss those of real films by about 2 eV either way. Silica's is 9.9 eV against a measured 8.9 (Afanas'ev and Stesmans, 2000).", "The quick quench leaves defects in some films, such as molecules of water, or silicon with under four anions."], "this_stack": {"electron_barrier_ev": 1.329, "hole_barrier_ev": 4.198, "r2scan_gap_at_one_k_point_ev": 1.534}, "mean_of_all_stacks": {"electron_barrier_ev": 1.743, "hole_barrier_ev": 3.784, "percent_with_a_gap": 100.0}, "partly_crystallised": false, "strongest_bragg_peak_of_the_cations": 0.259, "closest_pair_across_without_hydrogen": {"atoms": "Te–O", "angstrom": 3.31}, "hydrogens_on_no_anion": 0, "oxygens_with_two_or_more_hydrogens": 2, "silicons_with_under_four_anions": 0, "quench_ps": 13.8, "structure_from_learned_potential": {"lattice_angstrom": [[12.271, 0.0, 0.0], [-6.135, 10.627, 0.0], [0.0, 0.0, 26.234]], "sites_fractional": [["Mo", 0.1759, 0.6812, 0.066], ["Te", 0.8445, 0.3491, 0.9975], ["Te", 0.8431, 0.3481, 0.1341], ["Mo", 0.344, 0.0164, 0.0655], ["Te", 0.01, 0.6814, 0.9974], ["Te", 0.0092, 0.6821, 0.1343], ["Mo", 0.178, 0.1826, 0.066], ["Te", 0.843, 0.8486, 0.9978], ["Te", 0.8439, 0.8491, 0.1346], ["Mo", 0.344, 0.5164, 0.0666], ["Te", 0.0106, 0.1821, 0.9977], ["Te", 0.0111, 0.1819, 0.1346], ["Mo", 0.5107, 0.8485, 0.0664], ["Te", 0.1771, 0.5153, 0.9977], ["Te", 0.1769, 0.5156, 0.1348], ["Mo", 0.5107, 0.3499, 0.0648], ["Te", 0.1769, 0.0152, 0.9973], ["Te", 0.1774, 0.0152, 0.1339], ["Mo", 0.6765, 0.6822, 0.0666], ["Te", 0.3435, 0.3508, 0.9973], ["Te", 0.3453, 0.3491, 0.1346], ["Mo", 0.8439, 0.0158, 0.0662], ["Te", 0.51, 0.6819, 0.998], ["Te", 0.5112, 0.6826, 0.1356], ["Mo", 0.677, 0.1824, 0.0654], ["Te", 0.3435, 0.8478, 0.9978], ["Te", 0.3431, 0.849, 0.134], ["Mo", 0.8431, 0.5153, 0.0659], ["Te", 0.5105, 0.1822, 0.9966], ["Te", 0.5112, 0.1847, 0.1329], ["Mo", 0.0101, 0.8487, 0.0657], ["Te", 0.6783, 0.5175, 0.9976], ["Te", 0.6757, 0.5145, 0.1342], ["Mo", 0.0112, 0.349, 0.0662], ["Te", 0.6769, 0.0146, 0.9976], ["Te", 0.6771, 0.0163, 0.1346], ["O", 0.8054, 0.9732, 0.4006], ["O", 0.6021, 0.4768, 0.608], ["O", 0.8612, 0.5881, 0.3526], ["Hf", 0.6343, 0.5331, 0.8253], ["Hf", 0.6508, 0.9186, 0.348], ["O", 0.9393, 0.4888, 0.7547], ["Si", 0.7603, 0.7625, 0.7443], ["O", 0.5906, 0.2477, 0.5841], ["O", 0.501, 0.7698, 0.5856], ["O", 0.9839, 0.4732, 0.847], ["Si", 0.3775, 0.1172, 0.2674], ["O", 0.2643, 0.8129, 0.6032], ["O", 0.8101, 0.2991, 0.4913], ["Hf", 0.0156, 0.1122, 0.4958], ["O", 0.8911, 0.9187, 0.4985], ["Hf", 0.5073, 0.0917, 0.3815], ["O", 0.6889, 0.9591, 0.6411], ["Hf", 0.7557, 0.3576, 0.6243], ["O", 0.2816, 0.3252, 0.8102], ["O", 0.8281, 0.5125, 0.2416], ["O", 0.0205, 0.069, 0.3275], ["Hf", 0.0978, 0.3916, 0.4362], ["Hf", 0.94, 0.1538, 0.3604], ["Si", 0.3752, 0.5076, 0.458], ["Hf", 0.2908, 0.8475, 0.5293], ["O", 0.069, 0.7124, 0.538], ["Si", 0.4849, 0.738, 0.5252], ["O", 0.1046, 0.3283, 0.5105], ["Si", 0.2751, 0.3665, 0.3333], ["O", 0.8286, 0.4889, 0.5679], ["Hf", 0.1686, 0.226, 0.7528], ["Si", 0.5345, 0.0962, 0.5781], ["O", 0.5052, 0.9451, 0.3538], ["Si", 0.2136, 0.9969, 0.4323], ["O", 0.0059, 0.7634, 0.7575], ["Hf", 0.5361, 0.3304, 0.3286], ["O", 0.7163, 0.7127, 0.8013], ["O", 0.5709, 0.3265, 0.4065], ["Si", 0.8465, 0.6197, 0.4097], ["Si", 0.7934, 0.1942, 0.5317], ["O", 0.6356, 0.8272, 0.5077], ["O", 0.2268, 0.0446, 0.2602], ["O", 0.0829, 0.9201, 0.5673], ["O", 0.473, 0.8501, 0.6977], ["Hf", 0.7623, 0.6293, 0.588], ["O", 0.9439, 0.4106, 0.6603], ["O", 0.1424, 0.3319, 0.3615], ["O", 0.5822, 0.7674, 0.4044], ["O", 0.5011, 0.5681, 0.6838], ["O", 0.3353, 0.6204, 0.6759], ["O", 0.1152, 0.3771, 0.6056], ["O", 0.573, 0.3799, 0.8827], ["Hf", 0.1082, 0.0558, 0.6226], ["O", 0.2985, 0.1366, 0.6177], ["O", 0.0544, 0.3337, 0.7604], ["Hf", 0.2729, 0.7552, 0.7033], ["O", 0.3924, 0.782, 0.5013], ["O", 0.2744, 0.5378, 0.4324], ["O", 0.6803, 0.8134, 0.7117], ["O", 0.2628, 0.1288, 0.7311], ["O", 0.8381, 0.6882, 0.5208], ["O", 0.3661, 0.314, 0.3599], ["O", 0.0094, 0.1886, 0.4337], ["Hf", 0.1232, 0.5005, 0.8008], ["O", 0.2685, 0.3654, 0.6975], ["O", 0.9063, 0.985, 0.6131], ["O", 0.7548, 0.4571, 0.683], ["O", 0.4879, 0.2912, 0.6691], ["O", 0.3724, 0.5185, 0.3303], ["O", 0.6181, 0.7692, 0.3083], ["Hf", 0.6038, 0.0421, 0.6983], ["O", 0.6433, 0.1359, 0.4304], ["O", 0.6506, 0.2479, 0.3423], ["O", 0.4942, 0.5169, 0.4256], ["O", 0.5114, 0.104, 0.7354], ["O", 0.7255, 0.2209, 0.6749], ["Si", 0.9757, 0.3182, 0.6275], ["O", 0.9737, 0.7014, 0.444], ["O", 0.7007, 0.7509, 0.6027], ["O", 0.9374, 0.2026, 0.6656], ["O", 0.0792, 0.0659, 0.7911], ["O", 0.3597, 0.1077, 0.43], ["Hf", 0.0885, 0.948, 0.7419], ["O", 0.717, 0.6783, 0.2357], ["Hf", 0.5354, 0.7491, 0.6593], ["O", 0.2708, 0.9139, 0.714], ["O", 0.2428, 0.499, 0.8503], ["O", 0.0552, 0.0931, 0.692], ["O", 0.7797, 0.4971, 0.8262], ["O", 0.8942, 0.8926, 0.7344], ["Hf", 0.9257, 0.6221, 0.7109], ["Si", 0.3475, 0.4749, 0.8227], ["Hf", 0.7439, 0.921, 0.5749], ["O", 0.9209, 0.3141, 0.39], ["Si", 0.3539, 0.5125, 0.7057], ["Si", 0.1785, 0.3295, 0.5629], ["O", 0.7744, 0.0831, 0.7348], ["O", 0.4778, 0.5267, 0.8527], ["O", 0.8663, 0.2808, 0.5828], ["Hf", 0.4389, 0.3093, 0.5885], ["Hf", 0.8558, 0.0087, 0.6882], ["O", 0.3441, 0.2099, 0.8792], ["O", 0.2952, 0.3546, 0.465], ["Hf", 0.0907, 0.9645, 0.3117], ["O", 0.7962, 0.4861, 0.4427], ["O", 0.2364, 0.3062, 0.2763], ["O", 0.438, 0.0434, 0.2371], ["O", 0.4615, 0.2978, 0.5151], ["O", 0.0924, 0.6736, 0.6742], ["O", 0.7848, 0.0802, 0.3198], ["O", 0.2123, 0.6629, 0.7659], ["Hf", 0.738, 0.8247, 0.4452], ["O", 0.0909, 0.9107, 0.6637], ["O", 0.4037, 0.1208, 0.3287], ["Hf", 0.5935, 0.4642, 0.6946], ["O", 0.9622, 0.803, 0.2871], ["O", 0.0405, 0.5001, 0.469], ["O", 0.9042, 0.6805, 0.6349], ["Hf", 0.0899, 0.7812, 0.6153], ["O", 0.7656, 0.6934, 0.4124], ["Hf", 0.8749, 0.2827, 0.7288], ["O", 0.8502, 0.0988, 0.5252], ["Hf", 0.0107, 0.8366, 0.5005], ["Hf", 0.3812, 0.1, 0.6904], ["O", 0.4191, 0.024, 0.5392], ["Hf", 0.4211, 0.3012, 0.444], ["O", 0.1168, 0.0302, 0.4638], ["O", 0.6546, 0.0864, 0.5541], ["Hf", 0.7618, 0.3093, 0.4116], ["Hf", 0.9278, 0.5451, 0.5013], ["O", 0.4588, 0.2678, 0.2569], ["O", 0.6244, 0.521, 0.3218], ["O", 0.7898, 0.2875, 0.7942], ["O", 0.759, 0.6453, 0.7144], ["O", 0.158, 0.9425, 0.3772], ["O", 0.3617, 0.5441, 0.7666], ["O", 0.1139, 0.173, 0.5635], ["O", 0.3223, 0.3798, 0.5772], ["Hf", 0.8119, 0.6313, 0.2836], ["O", 0.5522, 0.4351, 0.7667], ["Si", 0.8619, 0.4343, 0.8109], ["O", 0.4369, 0.5942, 0.5091], ["O", 0.2016, 0.8876, 0.4715], ["O", 0.4938, 0.0437, 0.6359], ["Hf", 0.5441, 0.6168, 0.3546], ["H", 0.6767, 0.7226, 0.2494], ["H", 0.401, 0.9553, 0.2443], ["H", 0.8424, 0.446, 0.2313], ["H", 0.302, 0.3017, 0.2578], ["H", 0.6187, 0.3355, 0.879], ["H", 0.4791, 0.3137, 0.8846], ["H", 0.2885, 0.1962, 0.9074], ["H", 0.312, 0.2408, 0.8513]]}, "structure_after_r2scan": {"lattice_angstrom": [[12.271, 0.0, 0.0], [-6.135, 10.627, 0.0], [0.0, 0.0, 26.234]], "sites_fractional": [["Mo", 0.1539, 0.6981, 0.0559], ["Te", 0.8213, 0.3654, 0.987], ["Te", 0.8224, 0.3664, 0.1241], ["Mo", 0.3216, 0.0324, 0.0563], ["Te", 0.9883, 0.6991, 0.9871], ["Te", 0.9869, 0.6984, 0.1245], ["Mo", 0.1556, 0.2002, 0.0556], ["Te", 0.8222, 0.8664, 0.9871], ["Te", 0.8219, 0.8663, 0.1246], ["Mo", 0.3217, 0.5328, 0.0554], ["Te", 0.9888, 0.1996, 0.9868], ["Te", 0.9891, 0.1999, 0.1242], ["Mo", 0.4892, 0.8659, 0.0561], ["Te", 0.1551, 0.5332, 0.9867], ["Te", 0.1551, 0.5319, 0.1243], ["Mo", 0.4892, 0.3677, 0.0545], ["Te", 0.1553, 0.0326, 0.9878], ["Te", 0.1547, 0.0332, 0.1245], ["Mo", 0.6556, 0.6998, 0.0557], ["Te", 0.3213, 0.3666, 0.9863], ["Te", 0.3231, 0.3665, 0.1239], ["Mo", 0.8223, 0.0329, 0.0557], ["Te", 0.4886, 0.6999, 0.9871], ["Te", 0.4888, 0.6987, 0.1245], ["Mo", 0.6559, 0.1987, 0.0561], ["Te", 0.3217, 0.8655, 0.9878], ["Te", 0.3211, 0.8649, 0.1241], ["Mo", 0.821, 0.5326, 0.0554], ["Te", 0.489, 0.1974, 0.9882], ["Te", 0.4895, 0.2024, 0.1237], ["Mo", 0.9881, 0.8657, 0.0558], ["Te", 0.6565, 0.5353, 0.9863], ["Te", 0.6543, 0.5321, 0.1242], ["Mo", 0.989, 0.3663, 0.0554], ["Te", 0.6553, 0.0322, 0.9873], ["Te", 0.6559, 0.0325, 0.1248], ["O", 0.811, 0.9739, 0.404], ["O", 0.6126, 0.4701, 0.611], ["O", 0.8598, 0.5797, 0.3573], ["Hf", 0.6391, 0.5255, 0.8311], ["Hf", 0.6539, 0.9202, 0.3521], ["O", 0.9466, 0.4825, 0.7579], ["Si", 0.7674, 0.7562, 0.7467], ["O", 0.5938, 0.2411, 0.5858], ["O", 0.5073, 0.7653, 0.5891], ["O", 0.9877, 0.4646, 0.8506], ["Si", 0.386, 0.124, 0.2669], ["O", 0.2723, 0.8112, 0.6058], ["O", 0.8157, 0.2941, 0.4942], ["Hf", 0.0222, 0.1104, 0.4988], ["O", 0.897, 0.9158, 0.5016], ["Hf", 0.5153, 0.0976, 0.3832], ["O", 0.6941, 0.9538, 0.6444], ["Hf", 0.7564, 0.3528, 0.6275], ["O", 0.2845, 0.32, 0.8124], ["O", 0.7743, 0.469, 0.2558], ["O", 0.0212, 0.0589, 0.331], ["Hf", 0.1029, 0.3876, 0.4385], ["Hf", 0.9453, 0.1488, 0.3632], ["Si", 0.3802, 0.5057, 0.4606], ["Hf", 0.2939, 0.8416, 0.5315], ["O", 0.0799, 0.7121, 0.5408], ["Si", 0.491, 0.7343, 0.5286], ["O", 0.1119, 0.3244, 0.5134], ["Si", 0.2811, 0.3629, 0.3355], ["O", 0.838, 0.4858, 0.5723], ["Hf", 0.1712, 0.2205, 0.7557], ["Si", 0.5384, 0.0897, 0.5803], ["O", 0.5093, 0.9469, 0.359], ["Si", 0.2211, 0.9979, 0.4348], ["O", 0.0108, 0.756, 0.7599], ["Hf", 0.557, 0.3384, 0.326], ["O", 0.7233, 0.7037, 0.8032], ["O", 0.5806, 0.3279, 0.4061], ["Si", 0.8532, 0.6181, 0.4142], ["Si", 0.7985, 0.1898, 0.5346], ["O", 0.6411, 0.824, 0.5111], ["O", 0.2346, 0.0461, 0.263], ["O", 0.0889, 0.9167, 0.5706], ["O", 0.4787, 0.8458, 0.7009], ["Hf", 0.7704, 0.6269, 0.5918], ["O", 0.9485, 0.4066, 0.6637], ["O", 0.1492, 0.324, 0.3656], ["O", 0.5873, 0.7676, 0.4079], ["O", 0.5073, 0.5622, 0.6857], ["O", 0.3417, 0.6158, 0.6799], ["O", 0.1189, 0.3733, 0.6084], ["O", 0.5682, 0.3497, 0.8753], ["Hf", 0.1144, 0.0522, 0.6258], ["O", 0.3056, 0.1337, 0.6197], ["O", 0.0576, 0.3255, 0.7637], ["Hf", 0.2788, 0.7499, 0.7075], ["O", 0.3984, 0.7782, 0.5048], ["O", 0.2792, 0.5362, 0.4356], ["O", 0.6871, 0.8087, 0.7149], ["O", 0.2674, 0.1247, 0.7323], ["O", 0.8484, 0.6853, 0.5253], ["O", 0.3779, 0.3172, 0.3611], ["O", 0.0111, 0.1856, 0.4375], ["Hf", 0.1263, 0.4925, 0.8046], ["O", 0.274, 0.361, 0.7006], ["O", 0.9122, 0.9798, 0.6164], ["O", 0.7607, 0.4496, 0.688], ["O", 0.4963, 0.2862, 0.672], ["O", 0.3707, 0.5162, 0.3324], ["O", 0.6147, 0.7714, 0.3113], ["Hf", 0.6091, 0.0376, 0.7012], ["O", 0.6538, 0.1392, 0.4308], ["O", 0.6661, 0.2533, 0.3437], ["O", 0.5002, 0.5187, 0.4277], ["O", 0.5156, 0.0987, 0.7378], ["O", 0.73, 0.2157, 0.6773], ["Si", 0.9792, 0.3139, 0.6305], ["O", 0.9829, 0.6992, 0.4475], ["O", 0.7074, 0.7472, 0.606], ["O", 0.9408, 0.1976, 0.6683], ["O", 0.0857, 0.06, 0.7938], ["O", 0.3668, 0.11, 0.4316], ["Hf", 0.0968, 0.9421, 0.7454], ["O", 0.7326, 0.6917, 0.2418], ["Hf", 0.5415, 0.7443, 0.6627], ["O", 0.2757, 0.9084, 0.7185], ["O", 0.2487, 0.4944, 0.8525], ["O", 0.0597, 0.0892, 0.6946], ["O", 0.7896, 0.4975, 0.828], ["O", 0.9016, 0.8867, 0.7364], ["Hf", 0.9321, 0.6154, 0.7135], ["Si", 0.3538, 0.4695, 0.826], ["Hf", 0.7502, 0.918, 0.5781], ["O", 0.9305, 0.3155, 0.3923], ["Si", 0.3615, 0.5079, 0.7091], ["Si", 0.1839, 0.3258, 0.5662], ["O", 0.7791, 0.0778, 0.7377], ["O", 0.482, 0.5183, 0.8569], ["O", 0.8687, 0.2754, 0.5863], ["Hf", 0.4467, 0.3059, 0.5899], ["Hf", 0.8604, 0.0031, 0.6914], ["O", 0.3412, 0.1781, 0.8701], ["O", 0.3017, 0.3522, 0.4666], ["Hf", 0.0972, 0.9599, 0.3132], ["O", 0.8022, 0.4854, 0.4481], ["O", 0.2374, 0.302, 0.2791], ["O", 0.4486, 0.0568, 0.2342], ["O", 0.4698, 0.302, 0.5162], ["O", 0.1003, 0.6698, 0.6772], ["O", 0.7896, 0.081, 0.3239], ["O", 0.2172, 0.6554, 0.7693], ["Hf", 0.7435, 0.8253, 0.4478], ["O", 0.1014, 0.909, 0.6668], ["O", 0.4217, 0.1294, 0.3277], ["Hf", 0.6, 0.4591, 0.6987], ["O", 0.9736, 0.7926, 0.2925], ["O", 0.0461, 0.4955, 0.4735], ["O", 0.9129, 0.6769, 0.6381], ["Hf", 0.0979, 0.7783, 0.6185], ["O", 0.7785, 0.6976, 0.4177], ["Hf", 0.8793, 0.2786, 0.7318], ["O", 0.8563, 0.0948, 0.5289], ["Hf", 0.0175, 0.8355, 0.5032], ["Hf", 0.3861, 0.0952, 0.6926], ["O", 0.4227, 0.0186, 0.5416], ["Hf", 0.4321, 0.3052, 0.4437], ["O", 0.1235, 0.0301, 0.4665], ["O", 0.6592, 0.0801, 0.5569], ["Hf", 0.7716, 0.3127, 0.4127], ["Hf", 0.9359, 0.5433, 0.5055], ["O", 0.4638, 0.2762, 0.2586], ["O", 0.6296, 0.5298, 0.3261], ["O", 0.7923, 0.2827, 0.7967], ["O", 0.7653, 0.6414, 0.7143], ["O", 0.1664, 0.9451, 0.3795], ["O", 0.3747, 0.5408, 0.7698], ["O", 0.1185, 0.1693, 0.5674], ["O", 0.328, 0.3756, 0.5804], ["Hf", 0.8123, 0.6284, 0.2876], ["O", 0.5602, 0.4351, 0.7703], ["Si", 0.8672, 0.4294, 0.8143], ["O", 0.442, 0.5902, 0.5125], ["O", 0.2095, 0.8888, 0.474], ["O", 0.499, 0.0382, 0.6384], ["Hf", 0.5419, 0.618, 0.3559], ["H", 0.6861, 0.7345, 0.2487], ["H", 0.3945, 0.9725, 0.2218], ["H", 0.8108, 0.4193, 0.2453], ["H", 0.3027, 0.3042, 0.2578], ["H", 0.6156, 0.3066, 0.8728], ["H", 0.4749, 0.2813, 0.8764], ["H", 0.2868, 0.1442, 0.8995], ["H", 0.3046, 0.2186, 0.8494]]}, "definitions": "The barrier for holes is the channel's valence edge less the insulator's, and that for electrons is the insulator's conduction edge less the channel's. By our own rule, the glass's valence edge passes over one filled level for every 20 anions, which in oxides usually puts it 0.2 to 0.7 eV under the highest, and with nitrogen can put it further. Its conduction edge passes over up to as many empty levels that are spread over fewer than ten atoms.", "run_times": ["r²SCAN and HSE06 on the channel in our DFT code, 2 runs (3 to 12 atoms): 17 to 235 s each on 16 vCPUs (AMD EPYC, Intel Xeon).", "melt, quench and vibrations of the glass with PET-MAD, 6 runs (102 atoms): 1,969 to 2,621 s each on 4 vCPUs (AMD EPYC).", "r²SCAN relaxation of the glass in our DFT code, 6 runs (102 atoms): 174 to 953 s each on 16 vCPUs (AMD EPYC, Intel Xeon).", "levels of the glass in our DFT code, once with HSE06 and twice with dielectric-dependent PBE0, 6 runs (102 atoms): 341 to 704 s each on 16 vCPUs (AMD EPYC, Intel Xeon).", "melt and quench of the film with PET-MAD, 16 runs (153 atoms): 991 to 2,753 s each on 4 vCPUs (AMD EPYC, Intel Xeon).", "relaxation of the sheet on the film with PET-MAD and D3, 16 runs (189 atoms): 344 to 737 s each on 4 vCPUs (AMD EPYC, Intel Xeon).", "r²SCAN+rVV10 relaxation of the stack in our DFT code, 16 runs (189 atoms): 135 to 258 s each on 16 vCPUs (AMD EPYC, Intel Xeon)."]}